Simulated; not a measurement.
{"step": "AlCpCl2* → AlCl2* + (Cp)*", "abbreviations": {"Cp": "cyclopentadienyl, C5H5"}, "face": "θ-CuAl₂(001)", "about": "Part of a network of reactions for the thermal atomic layer deposition of CuAl2 on itself. The slab was cut from the crystal at rev-vdW-DF2's lattice (a = 6.044, c = 4.870 Å), and is 7.1 Å thick, with its lowest 55% of atoms held and Al outermost. In rev-vdW-DF2 it had the lowest surface energy of 29 endings of 9 low-index faces that aren't polar, each in its smallest cell, at chemical potentials midway between those of the film's equilibria with its two neighbouring solids. In rev-vdW-DF2's tests of this slab with Cl, CO and an adatom, a finer k-mesh than the energies' moved an energy of adsorption by up to 0.07 eV (5.8%), a wider cell (where the site was the same) by 0.02 eV (1.8%), and more held layers by 0.10 eV (8.0%), where the percentages are of those energies' mean size. The film is taken to be this form of the crystal, though it may grow in another, or be amorphous.", "method": "Plane-wave PAW DFT in our DFT code. rev-vdW-DF2 made the structures and vibrations, from starts that learned potentials proposed, and r²SCAN+rVV10, optB88-vdW and RPBE are single points on those structures. optB88-vdW is close kin to rev-vdW-DF2, so their agreement shows little, and RPBE has no dispersion, so it binds large fragments too weakly. A star marks what is adsorbed. Each fragment is alone in its cell on a clean face, where a film that grows is crowded and rough. Energies are electronic, with no zero-point energy unless they say so. The slab is Al64Cu24, with its lowest 48 atoms held, in a cell of 1.46 nm² by 25 Å, with a dipole correction. Its k-mesh is 3×3 for structures and 3×3 for energies, which are extrapolated from a Gaussian smearing of 0.2 eV. Each energy had a search for lower electronic states. rev-vdW-DF2's also tested for a magnet, and the other methods have spin only where it found one. Wavenumbers are with the slab held still, so by the reduced mass the stretch of a bond to one of its atoms is too low, by up to about half where that atom is much the lighter. Reactants and products are each at their lowest found, and apart, from runs that aren't among those timed here. Free molecules and solids were relaxed in rev-vdW-DF2 too, in cells and meshes of their own, and each method has one cutoff for them and the slab. Atoms count as bonded within 1.22 times the sum of their covalent radii plus 0.1 Å, and hollows of different stacking aren't told apart.", "search": "The learned potential PET-MAD began 32 scans, and refined the lowest, which it also tried at 24 other places. Another learned potential climbed from 32 copies of the lowest tops. DFT tried 4 of the lowest paths, and a lower one may exist. Moves between sites and conformers are taken to be faster than the step. One calculator jumped between all these structures, which is the likely cause of any warning on its trajectory's energy.", "known_errors": ["Against 15 barriers of small molecules on Ru, Rh, Ir and NiAl, derived from measurements (three are those of functionals that match molecular beams, one of them RPBE), the mean absolute error was 0.41 eV (46% of the mean size) in rev-vdW-DF2, 0.50 (55%) in r²SCAN+rVV10, 0.35 (39%) in optB88-vdW and 0.16 (18%) in RPBE. On average rev-vdW-DF2 put the 7 from the gas 0.56 eV (77%) too low, the 5 splittings on the surface 0.29 eV (31%) too low and the 3 recombinations 0.28 eV (22%) too high. In rev-vdW-DF2, 29 differences between them of over 0.2 eV (0.87 on average) were 58% off, and 86% had the right sign. So rev-vdW-DF2 missed our pass mark (0.2 eV and 25%, with differences under 50% off and 85% right in sign). RPBE met it. Trends between faces are barely tested. No measured case had a halogen, a precursor or a large ligand, or was on Mo or a silicide.", "In all 26 whole reactions that were checked against tabulated enthalpies (of metal halides, carbonyls and RuO₄), all four methods put the way from the gaseous precursor to the film too far uphill, by a mean 1.6 to 1.9 eV a molecule (47% to 57% of the mean size). Their spread doesn't show this error, and how it's shared among the steps is unknown.", "A random 162 steps were searched again on PET-MAD alone, about three times as hard and from another seed. In rev-vdW-DF2 its top was over 0.1 eV lower (about 14% of a typical barrier) in 24, and that much higher in 11. Only 10 of the lower ones were converged saddles that lead to the products, and those were at most 0.5 eV lower.", "As a test of the program alone, VASP made r²SCAN+rVV10 single points on the same structures for 1099 steps of smaller fragments without spin. Its barriers differed from our DFT code's by a mean 0.004 eV (0.6% of their mean size), and by at most 0.03."], "outcome": "The top is a saddle that was converged on DFT's forces, with a negative curvature along its mode. DFT relaxations from its two sides gave the structures before and after it. Those could stop at 0.05 eV/Å, so either may be a shelf and no true minimum.", "top_above_the_reactants_eV": {"rev-vdW-DF2": 0.37, "r²SCAN+rVV10": 0.33, "optB88-vdW": 0.34, "RPBE": 0.59, "range": "0.26 eV, 64% of their mean size (0.04 eV without RPBE)"}, "top_above_the_free_molecule_eV": {"rev-vdW-DF2": -1.38, "r²SCAN+rVV10": -1.27, "optB88-vdW": -1.55, "RPBE": -0.2, "range": "1.35 eV, 123% of their mean size (0.28 eV without RPBE)", "signs": "agree"}, "reaction_energy_eV": {"rev-vdW-DF2": -0.05, "r²SCAN+rVV10": -0.08, "optB88-vdW": -0.07, "RPBE": -0.03, "range": "0.05 eV, of values near zero (0.03 eV without RPBE)", "signs": "too near zero to tell"}, "rates": {"about": "By transition-state theory, at kT/h over the highest in free energy of the top and the two sides, with no tunnelling, diffusion or count of equivalent paths. Where two fragments meet, a constant is per site, and is to be multiplied by both coverages. The adsorbate's atoms vibrate harmonically on a rigid slab, with imaginary modes and those under 50 cm⁻¹ raised to that, which understates the entropy of what is loosely bound.", "°C": [200, 300, 400], "forward": {"rev-vdW-DF2_zero_point_change_to_the_top_eV": -0.05, "rev-vdW-DF2_prefactor_over_the_top_at_300_°C_per_s": "1.0e+11", "log10_rate_constant_per_s": {"rev-vdW-DF2": [7.6, 8.1, 8.5], "r²SCAN+rVV10": [8.0, 8.5, 8.9], "optB88-vdW": [7.9, 8.4, 8.8], "RPBE": [5.2, 6.2, 6.9], "range": [2.8, 2.3, 2.0], "range_without_RPBE": [0.4, 0.4, 0.4]}}, "backward": {"rev-vdW-DF2_zero_point_change_to_the_top_eV": -0.03, "rev-vdW-DF2_prefactor_over_the_top_at_300_°C_per_s": "1.1e+11", "log10_rate_constant_per_s": {"rev-vdW-DF2": [6.9, 7.6, 8.0], "r²SCAN+rVV10": [7.0, 7.7, 8.1], "optB88-vdW": [7.0, 7.7, 8.2], "RPBE": [4.8, 5.8, 6.6], "range": [2.2, 1.9, 1.6], "range_without_RPBE": [0.1, 0.1, 0.2]}}, "from_the_gas": {"about": "Of an ideal gas that is trapped at every collision, and then either leaves or takes this step, on 15 sites a nm².", "collisions_per_site_and_s_at_10_Pa": [6300.0, 5700.0, 5300.0], "log10_chance_per_collision": {"rev-vdW-DF2": [0.0, 0.0, 0.0], "r²SCAN+rVV10": [0.0, 0.0, 0.0], "optB88-vdW": [0.0, 0.0, 0.0], "RPBE": [-3.7, -4.0, -4.2], "range": [3.7, 4.0, 4.2], "range_without_RPBE": [0.0, 0.0, 0.0]}}}, "in_rev-vdW-DF2": {"apart": {"AlCpCl2*": "Al to 1 Al; Cl to 1 Al (×2)", "AlCl2*": "Al to 2 Al; Cl to 1 Al", "(Cp)*": "C to 1 Al"}, "along_the_path": {"before": {"eV_against_the_top_on_the_structures_mesh": -0.13, "parting_Al1–C4_Å": 2.3, "bonded": "Al to 1 Al; C to 1 Al (×3); Cl to 1 Al"}, "top": {"eV_against_the_top_on_the_structures_mesh": 0.0, "parting_Al1–C4_Å": 3.22, "bonded": "Al to 2 Al; C to 1 Al (×3); Cl to 1 Al"}, "after": {"eV_against_the_top_on_the_structures_mesh": -0.13, "parting_Al1–C4_Å": 4.16, "bonded": "Al to 3 Al; C to 1 Al (×3); Cl to 1 Al"}}, "at_the_top": {"bonds_to_the_slab_Å": {"Al1–Al(s)": [2.55, 3.08], "C2–Al(s)": [2.03], "C8–Al(s)": [2.08], "C10–Al(s)": [2.02], "Cl13–Al(s)": [2.44]}, "own_bonds_Å": {"C2–C4": 1.49, "C4–C6": 1.36, "C6–C8": 1.48, "C2–C10": 1.55, "C8–C10": 1.55, "Al1–Cl12": 2.13, "Al1–Cl13": 2.3}, "bader_charge_e": -2.58, "bader_charges_e": {"Al1": 0.97, "C2": -0.58, "C4": -0.1, "C6": -0.06, "C8": -0.55, "C10": -0.63, "Cl12": -0.81, "Cl13": -0.89}, "work_function_eV": {"clean": 4.06, "with_it": 4.5}, "largest_move_of_a_slab_atom_Å": 0.61, "wavenumbers_cm-1": "53i 50 62 83 91 111 153 167 181 191 223 328 341 362 499 532 582 695 735 768 857 877 907 912 963 987 990 1033 1076 1132 1202 1223 1308 1499 2805 2939 2948 3083 3117", "structure_Å": "Al1 0.00 0.00 2.49; C2 -4.20 -0.06 2.05; H3 -4.90 0.75 2.30; C4 -3.15 -0.31 3.08; H5 -2.69 0.48 3.68; C6 -2.88 -1.64 3.16; H7 -2.15 -2.09 3.84; C8 -3.69 -2.41 2.20; H9 -4.01 -3.40 2.55; C10 -4.87 -1.45 1.87; H11 -5.65 -1.56 2.65; Cl12 0.43 0.68 4.46; Cl13 0.33 -2.28 2.57; Al(s) -0.59 1.12 0.27; Al(s) 0.35 -1.97 0.15; Al(s) -3.37 0.47 0.27; Al(s) -2.75 -2.85 0.39; Al(s) -5.77 -1.90 0.11"}}, "notes": ["No barrier was sought between the gas and its adsorbed state."], "run_times": ["a search for a fragment's poses with the learned potential PET-MAD (101 atoms): 783 s on 16 vCPUs (Intel Xeon).", "a search for a step's saddles with the learned potential PET-MAD (101 atoms): 610 s on 16 vCPUs (AMD EPYC).", "rev-vdW-DF2 search for a saddle and its ends in our DFT code, with the learned potential PET-MAD choosing the steps, 2 runs (101 atoms): 911 to 990 s each on 16 vCPUs (AMD EPYC, Intel Xeon).", "rev-vdW-DF2 relaxation of a slab in our DFT code (88 atoms): 45 s on 16 vCPUs (AMD EPYC).", "rev-vdW-DF2 single point on a slab in our DFT code, with a search for lower electronic states, 3 runs (88 to 101 atoms): 29 to 243 s each on 16 vCPUs (AMD EPYC).", "r²SCAN+rVV10 single point on a slab in our DFT code, with a search for lower electronic states, 2 runs (88 to 101 atoms): 112 to 161 s each on 16 vCPUs (AMD EPYC).", "optB88-vdW single point on a slab in our DFT code, with a search for lower electronic states, 2 runs (88 to 101 atoms): 32 to 63 s each on 16 vCPUs (AMD EPYC).", "RPBE single point on a slab in our DFT code, with a search for lower electronic states, 2 runs (88 to 101 atoms): 34 to 47 s each on 16 vCPUs (AMD EPYC).", "searches for saddles and their ends with a learned potential, and not DFT (101 atoms): 19 s on one shared H100.", "rev-vdW-DF2 force constants of an adsorbate by finite differences in our DFT code, 3 runs (101 atoms): 618 to 2,402 s each on 16 vCPUs (AMD EPYC, Intel Xeon)."]}